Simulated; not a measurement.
{"formula": "LaGd3V4O16", "space_group": "C222", "property": "electric field gradients and quadrupole couplings", "method": {"name": "r²SCAN", "program": "dft", "known_error": "In our tests on 74 crystals, none a known magnet or with a U, 83 quadrupole couplings lay typically 10% from the measured ones, but small ones can be far off, and in four salts with nearly degenerate d orbitals Fe's Mössbauer splittings were mostly 1.6 to 3 times too large."}, "notes": ["The gradients are for atoms at rest. Vzz is the tensor's principal value of largest size. A coupling is the size of eQVzz/h, for the isotope's tabulated quadrupole moment Q (Stone, IAEA, INDC(NDS)-0833, 2021). A site's number counts its element's sites in the structure's order.", "Spin–orbit coupling is left out, which can move the gradients at and beside Gd. In our tests it moved some heavy elements' by next to nothing, and Bi's in Bi₂Se₃ by over half.", "The gradient at Gd1 and Gd2 is less sure than the known error says: in our tests on three metals, Gd's was 0.4 to 1.6 times the measured one.", "The gradients are those of the magnetic state, whose order, uneven filling of the orbitals or slight distortion can give a site a gradient or an asymmetry that the structure's symmetry forbids. Where it makes a site's atoms differ, the largest is given. An NQR line leaves out the hyperfine field of that order, which would split it.", "The remaining notes are on the crystal's structure and ground state.", "In a wide-gap oxide of Ti, V, Nb, Ta, Mo or W, the gap in r²SCAN is typically 0 to 15% below the measured edge of absorption, by our tests.", "r²SCAN can choose the wrong magnetic order, or give one to a crystal that really has none."], "caution": "The crystal's structure or ground state is in some doubt; see the notes after the results.", "values": {"sites": {"La": {"Vzz_1e21_V_per_m2": -2.48, "asymmetry": 0.11, "isotope": "139La", "quadrupole_coupling_size_MHz": 12.3, "highest_NQR_line_MHz": 2.64}, "Gd1": {"Vzz_1e21_V_per_m2": 9.31, "asymmetry": 0.3, "isotope": "155Gd", "quadrupole_coupling_size_MHz": 286, "highest_NQR_line_MHz": 145}, "Gd2": {"Vzz_1e21_V_per_m2": 4.61, "asymmetry": 0.12, "isotope": "155Gd", "quadrupole_coupling_size_MHz": 141, "highest_NQR_line_MHz": 70.9}, "V1": {"Vzz_1e21_V_per_m2": -3.04, "asymmetry": 0.03, "Vzz_axis": "along a", "isotope": "51V", "quadrupole_coupling_size_MHz": 3.83, "highest_NQR_line_MHz": 0.82}, "V2": {"Vzz_1e21_V_per_m2": -4.0, "asymmetry": 0.04, "Vzz_axis": "along a", "isotope": "51V", "quadrupole_coupling_size_MHz": 5.02, "highest_NQR_line_MHz": 1.08}, "V3": {"Vzz_1e21_V_per_m2": -4.92, "asymmetry": 0.01, "Vzz_axis": "along a", "isotope": "51V", "quadrupole_coupling_size_MHz": 6.18, "highest_NQR_line_MHz": 1.32}, "O1": {"Vzz_1e21_V_per_m2": 1.98, "asymmetry": 0.54, "isotope": "17O", "quadrupole_coupling_size_MHz": 1.23, "highest_NQR_line_MHz": 0.351}, "O2": {"Vzz_1e21_V_per_m2": 1.96, "asymmetry": 0.68, "isotope": "17O", "quadrupole_coupling_size_MHz": 1.21, "highest_NQR_line_MHz": 0.339}, "O3": {"Vzz_1e21_V_per_m2": 1.95, "asymmetry": 0.63, "isotope": "17O", "quadrupole_coupling_size_MHz": 1.21, "highest_NQR_line_MHz": 0.34}, "O4": {"Vzz_1e21_V_per_m2": 2.06, "asymmetry": 0.65, "isotope": "17O", "quadrupole_coupling_size_MHz": 1.28, "highest_NQR_line_MHz": 0.358}}}, "structure": {"cell": {"a": 6.395, "b": 10.269, "c": 10.31}, "sites": [["La", "2a", 0, 0, 0], ["Gd", "2c", 0.5, 0, 0.5], ["Gd", "4k", 0.25, 0.25, 0.2538], ["V", "2b", 0, 0.5, 0], ["V", "2d", 0, 0, 0.5], ["V", "4k", 0.25, 0.25, 0.7427], ["O", "8l", 0.0771, 0.1618, 0.8329], ["O", "8l", 0.0783, 0.3416, 0.654], ["O", "8l", 0.1658, 0.4076, 0.0919], ["O", "8l", 0.1705, 0.0907, 0.4095]], "relaxed_in": "r²SCAN", "starting_structure": "a guess, made by putting other elements into another crystal's structure, and relaxing or resizing it with learned potentials"}, "ground_state": {"method": "r²SCAN", "program": "dft", "energy_above_hull_meV_per_atom": 5, "magnetic_order": "ferrimagnetic", "kind_of_order_is_decided_in_this_method": false}, "notes_on_the_results": {"notes": ["By Löwdin's projections, V1's d orbitals hold 3.28 electrons, and dxy + dx²−y² − (dxz + dyz)/2 − dz² is −0.02, with z along the axis of Vzz; V2's d orbitals hold 3.27 electrons, and dxy + dx²−y² − (dxz + dyz)/2 − dz² is −0.01, with z along the axis of Vzz; V3's d orbitals hold 3.27 electrons, and dxy + dx²−y² − (dxz + dyz)/2 − dz² is −0.03, with z along the axis of Vzz. These counts move charge from anions to cations, so they compare only between sites with like neighbours, and to about 0.03 electron. A positive imbalance makes Vzz more positive, but uneven p orbitals, which aren't counted, often outweigh it.", "The remaining notes are on the crystal's structure and ground state.", "The magnetic order is undecided, since the lowest states are too close to rank with confidence."]}, "run_times": {"this_property": ["r²SCAN single point with electric field gradients (24 atoms, 120 k-points, spin-polarised): 81 s on 16 vCPUs (Intel Xeon).", "r²SCAN single point (24 atoms, 120 k-points, spin-polarised): 88 s on 16 vCPUs (Intel Xeon).", "Together these used 45 vCPU-minutes."]}}